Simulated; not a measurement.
{"formula": "Zr2MnPt", "space_group": "P4/mmm", "property": "optical response and colour of a metal", "method": {"name": "r²SCAN", "program": "dft", "known_error": "In our tests on 21 metals, its reflectance near 633 nm missed the measured one by 4 percentage points in the median, but by 19 to 28 in copper, TiN and AuAl₂, and in an earlier test by 38 in VN."}, "notes": ["The spectrum is that of independent particles, without local fields or spin–orbit coupling. The free electrons' damping isn't calculated, but taken as 0.1 eV. The transitions between bands are smeared by 0.1 eV, and their lifetimes, which would smooth peaks and dips, are left out.", "A reflectance is a flat surface's at normal incidence, and the colour is that of its mirror reflection in daylight. They and ε are means over polarisations. The film is free-standing and has that mean ε, and the sunlight is AM1.5G. The sphere is far smaller than the wavelength, and a value for a range is a mean over photon energy.", "These are the figures of the magnetic order that is given, and can change much with that order. The plasma energy and colour can be far off if the moments are false.", "The lowest plasmon is taken as the first energy at which ε₁ rises through zero with an ε₂ under 2, or under 5 if that zero is sharp. The strongest peak of energy loss can lie far higher. Over 8 eV ε₁ often grazes zero, so the plasmon can be many eV wide, and another zero could have counted. Its energy hasn't been tested against measurement.", "The remaining notes are on the crystal's structure and ground state.", "r²SCAN can give a metal moments that are too large, or that the real one lacks, and can choose the wrong order."], "caution": "The crystal's structure or ground state is in some doubt; see the notes after the results.", "structure": {"cell": {"a": 3.278, "c": 6.921}, "sites": [["Zr", "2g", 0, 0, 0.2515], ["Mn", "1c", 0.5, 0.5, 0], ["Pt", "1d", 0.5, 0.5, 0.5]], "relaxed_in": "r²SCAN", "starting_structure": "a calculated one from the Alexandria database"}, "values": {"unscreened_plasma_energy_of_free_electrons_eV": 4.06, "least_unscreened_plasma_energy_over_polarisations_eV": 1.9, "polarisation_of_plasmon_and_onset": "across c", "lowest_plasmon_eV": 15.19, "interband_onset_eV": null, "reflectance_percent": {"450 nm": 45, "550 nm": 53, "633 nm": 62, "650 nm": 64}, "permittivity_at_633_nm": {"ε1": -7.8, "ε2": 17}, "interband_ε2": {"0.5 eV": 73, "0.75 eV": 64, "1 eV": 46, "1.25 eV": 32, "1.5 eV": 31, "2 eV": 16, "3 eV": 11, "5 eV": 11}, "plasmonic_quality_−ε1/ε2_at_633_nm": 0.46, "colour_CIELAB": {"L*": 79, "a*": 5, "b*": 11, "C*": 11}, "sunlight_absorbed_by_an_opaque_piece_percent": 39, "daylight_through_a_10_nm_film_percent": 32, "width_of_hyperbolic_range_eV": 0.0, "absorption_of_a_small_sphere_in_water_um2_per_um3": {"400 to 700 nm": 20, "700 to 1350 nm": 4.4}, "mean_interband_ε2_from_800_to_2500_nm": 48}, "ground_state": {"method": "r²SCAN", "program": "dft", "energy_above_hull_meV_per_atom": 116, "magnetic_order": "antiferromagnetic"}, "notes_on_the_results": {"notes": ["The free electrons' plasma energy is 4.06 eV (4.8 across c and 1.9 along c). The plasmon is given for light polarised across c, where the crystal conducts best. That polarisation's ε₁ first rises through zero at 2.94 eV, but with an ε₂ of 11 that is too damped to count as a plasmon. The lowest zero that is sharp, or has little loss, is the plasmon at 15.19 eV.", "Up to 8 eV, the mean ε₂ of the transitions between bands has local peaks of 79 at 0.6 eV and 13 at 4.5 eV. For light polarised across c, the ε₂ of the transitions between bands is already over 1 at 0.3 eV, the lowest energy that is looked at, so no onset is given. A clear window, in which it stays under 1 just above the plasmon, is looked for only where the plasmon lies under 5 eV.", "At 633 nm, depending on the polarisation, it reflects 63% across c and 59% along c, a contrast of 4 points.", "The absorption of a small sphere of it in water has no strong, clear peak between 0.5 and 5 eV, but rises to 46 μm² per μm³ by 5 eV. The sphere's plasmon needs ε₁ near −3.5 and a small ε₂.", "From 0.3 eV, the lowest energy that is looked at, to 0.99 eV, ε₁ is negative for one polarisation and positive for another, and that is the widest of several such stretches. But to count as hyperbolic it has to be larger in size than ε₂ in both, and no such range is 0.05 eV wide. Within that stretch it comes nearest at 0.40 eV, where ε is −74 + 99i across c and 43 + 56i along c.", "The remaining notes are on the crystal's structure and ground state.", "Against the structure on which the magnetic orders were first compared, the lowest one's relaxation strains the crystal by up to 2.4%."]}, "run_times": {"this_property": ["r²SCAN single point with independent-particle optics (8 atoms, 576 k-points, 288-point k-mesh for the optics, 144 bands, k·p interpolation between the k-points, spin-polarised): 2.0 min on 4 vCPUs (AMD EPYC)."]}}